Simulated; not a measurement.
{"formula": "SrLaAuTe2S", "space_group": "Cmcm", "property": "surface energy and band edges", "of": {"face": "(0 1 1)", "termination": "Au (out of AuTe), with Te (out of AuTe) at 0.46 Å and S at 0.87 Å beneath it as cut"}, "method": {"name": "r²SCAN+rVV10 on a slab, with HSE06 for the band edges that are marked so", "program": "dft", "known_error": "In our tests on ten faces, ionisation energies were on average 0.4 eV off in HSE06 and 0.8 in r²SCAN, and up to 1.1 and 1.7 too low (MgO), and seven faces' affinities 0.3 and 0.4 eV off on average, and up to 0.9 and 1.2; the surface energy is untested."}, "notes": ["The band edges are the crystal's own, and leave out the face's states in the gap.", "The cut isn't flat, but goes round some atoms.", "The cut breaks 7.5 Sr–Te (3.46 to 3.57 Å), 2.5 Au–Te (2.76 Å) and 2.5 La–S (2.93 Å) bonds per nm², besides 5.0 La–Au (3.50 Å) contacts, for the two new faces together.", "The slab is bare and stoichiometric. A learned potential (PET-OMat) chose its cut and starting positions, from which r²SCAN+rVV10 relaxed it, with its middle held. A reconstruction may have been missed.", "The remaining notes are on the crystal's structure and ground state.", "Without spin–orbit coupling, a narrow gap in r²SCAN+rVV10 of a compound of Sb, Te, Hg or Tl can be too wide as well as too narrow.", "With spin–orbit coupling a gap in r²SCAN+rVV10 is usually too narrow, so it needn't be nearer the real one than the gap without."], "values": {"surface_energy_J_per_m2": 0.53, "ionisation_energy_eV": 5.36, "electron_affinity_eV": 4.32, "ionisation_energy_hse06_eV": 5.53, "electron_affinity_hse06_eV": 4.1, "gap_at_face_eV": 0.64, "filled_surface_states_above_valence_top_eV": 0.41, "tensile_surface_stress_averaged_over_directions_N_per_m": 0.7, "outer_atoms_move_out_from_slab_middle_A": {"Au": -0.48}}, "structure": {"cell": {"a": 4.384, "b": 14.563, "c": 10.844}, "sites": [["Sr", "4c", 0, 0.2769, 0.25], ["La", "4a", 0, 0, 0], ["Au", "4c", 0, 0.5228, 0.25], ["Te", "8f", 0, 0.346, 0.5662], ["S", "4c", 0, 0.923, 0.25]], "relaxed_in": "r²SCAN+rVV10", "starting_structure": "a calculated one from the Open Quantum Materials Database", "slab": {"atoms": 60, "thickness_A": 21.7, "surface_cell": {"a": 4.38, "b": 18.16, "gamma": 90.0}}}, "ground_state": {"method": "r²SCAN+rVV10", "program": "dft", "energy_above_hull_meV_per_atom": 98, "magnetic_order": "none"}, "notes_on_the_results": {"notes": ["The values leave out spin–orbit coupling, which takes the crystal's gap from 1.04 to 0.93 eV, and can move both band edges."]}, "run_times": {"this_property": ["The learned potential PET-OMat, first guess at the structure, which DFT may not use (12 atoms): 6 s on 4 vCPUs (Intel Xeon).", "The learned potential PET-OMat, screening and relaxations of candidate slabs, 3 runs (at most 128 atoms): from 48 s (1 face) to 7.6 min (13 faces) on 16 vCPUs (AMD EPYC), summing to 10 min.", "r²SCAN+rVV10 relaxation in a fixed cell, 6 runs (cell with vacuum): from 40 s (36 atoms, 4 k-points, 5 steps) to 2.4 min (60 atoms, 12 k-points, 7 steps) on 16 vCPUs (AMD EPYC), summing to 9.2 min.", "r²SCAN+rVV10 single point, 10 runs: from 14 s (12 atoms, 96 k-points) to 2.3 min (72 atoms, 6 k-points, cell with vacuum) on 16 vCPUs, summing to 7.0 min.", "r²SCAN+rVV10 single point, 2 runs (12 atoms): 16 s (48 k-points) and 53 s (112 k-points) on 4 vCPUs (Intel Xeon).", "r²SCAN+rVV10 single point with band energies, 3 runs (cell with vacuum): from 91 s (60 atoms, 14 k-points, bands at 15 k-points) to 3.6 min (96 atoms, 6 k-points, bands at 12 k-points) on 16 vCPUs, summing to 7.5 min.", "r²SCAN+rVV10 single point with band energies, 2 runs (12 atoms, bands at 1 k-point): 11 s (24 k-points) and 15 s (48 k-points) on 4 vCPUs (Intel Xeon).", "HSE06 single point with band energies (12 atoms, 48 k-points, bands at 1 k-point): 24 s on 16 vCPUs (AMD EPYC).", "HSE06 single point, 3 runs (4 k-points, cell with vacuum): from 78 s (36 atoms) to 8.1 min (48 atoms) on 16 vCPUs, summing to 14 min.", "Together these used 13 vCPU-hours.", "These runs were for 3 cuts of its faces together."]}}